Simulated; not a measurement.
{"formula": "Li2Pt3B", "space_group": "P4_332", "property": "relaxed structure and ground state", "method": {"name": "HSEsol", "program": "dft", "in_general": "The crystal is relaxed with density functional theory in a plane-wave PAW code, using HSEsol, a hybrid of PBEsol with a quarter of exact exchange at short range, with spin. DFT starts from a learned potential's guess (PET-MAD or PET-OMat) where that lies near the starting structure, and from the starting structure too where the guess goes far. A few collinear magnetic orders are tried wherever a moment survives, and the relaxation keeps the starting symmetry unless such an order lowers it. All this is at 0 K, for perfectly ordered crystals, without zero-point energy, spin–orbit coupling, a Hubbard U or long-range dispersion forces. Here r²SCAN relaxes each crystal first and searches its magnetic orders. HSEsol then relaxes it again on a coarser k-mesh, and its energy is corrected to the usual mesh by the change that r²SCAN shows between the two. In HSE06, where we tested it, that leaves an error of about 2 meV per atom in an insulator, and up to 20 in a metal. Where both functionals give a crystal no moments and a gap of over 0.15 eV, and r²SCAN shows that the coarser mesh displaces its structure, that is corrected in the same way.", "caveats": ["HSEsol keeps HSE06's screening length, which HSE06's authors chose partly by its agreement with 13 solids' measured band gaps."]}, "notes": ["HSEsol began from r²SCAN's result, and ran on a coarser k-mesh. Its energy is corrected to the usual mesh by the change that r²SCAN shows between the two, which in a metal leaves it uncertain by 5 to 20 meV per atom."], "structure": {"cell": {"a": 6.732}, "sites": [["Li", "8c", 0.4452, 0.4452, 0.4452], ["Pt", "12d", 0.125, 0.6907, 0.5593], ["B", "4a", 0.125, 0.125, 0.125]], "relaxed_in": "HSEsol", "starting_structure": "a measured one from the Crystallography Open Database", "before_relaxation": {"space_group": "P4_332", "cell": {"a": 6.755}, "sites": [["Li", "8c", 0.457, 0.457, 0.457], ["Pt", "12d", 0.125, 0.6921, 0.5579], ["B", "4a", 0.125, 0.125, 0.125]]}}, "values": {"volume_Å3_per_atom": 12.71, "density_g_per_cm3": 13.28, "formation_energy_eV_per_atom": -0.628, "band_gap_eV": 0.0, "magnetic_order": "none"}, "measured": ["Measured at an unlisted temperature: a = 6.755 Å (Eibenstein and Jung, Journal of Solid State Chemistry, 1997; COD 1511225). The relaxed volume is 1.0% smaller. In the measured cell, the relaxed fractional coordinates put every atom within 0.14 Å of its measured place. One Pt atom's 2 nearest Li in the measured crystal lie at a mean of 2.63 Å, and in the relaxed one the same atoms lie at a mean of 2.73 Å. Either the calculation or the measurement may be at fault, since published coordinates are often much less sure than the cell."], "notes_on_the_results": {"notes": ["Relaxed Li₂Pt₃B: space group P4_332, 24 atoms in the primitive cell, 12.71 Å³ per atom, 13.28 g/cm³", "Neighbours: Li has 3 Li at 2.56 Å and 9 Pt (3 at 2.73, 3 at 2.79 and 3 at 2.82 Å). Pt has 2 B at 2.14 Å (149° apart), 6 Li (2 at 2.73, 2 at 2.79 and 2 at 2.82 Å) and 4 Pt at 2.75 Å. B has 6 Pt at 2.14 Å.", "Formation energy: −0.628 eV per atom, from bcc Li (space group Im-3m), fcc Pt (space group Fm-3m, ferromagnetic in the lowest state that our search found in HSEsol, unlike the real metal) and α-rhombohedral B (space group R-3m).", "Magnetism: no moments. No lower state with moments came from a search in r²SCAN, or from a start with high spins in HSEsol.", "r²SCAN had relaxed the crystal to 13.03 Å³ per atom.", "Band gap (HSEsol): none, so it is a metal."]}, "run_times": {"this_calculation": ["r²SCAN single point, 5 runs (24 atoms): from 9 s (54 k-points) to 30 s (108 k-points, spin-polarised, light settings) on 4 vCPUs (AMD EPYC), summing to 1.7 min.", "r²SCAN single point, 2 runs (24 atoms, 500 k-points): 9 to 12 s each on 16 vCPUs (AMD EPYC).", "r²SCAN relaxation (24 atoms, 128 k-points, 4 steps): 10 s on 16 vCPUs (AMD EPYC).", "HSEsol single point (24 atoms, 54 k-points): 71 s on 16 vCPUs (Intel Xeon).", "HSEsol single point, 2 runs (24 atoms, 54 k-points, spin-polarised): 1.7 to 3.0 min each on 32 vCPUs (Intel Xeon).", "HSEsol relaxation (24 atoms, 54 k-points, 5 steps): 6.1 min on 16 vCPUs (AMD EPYC).", "Together these used 4.7 vCPU-hours."]}}